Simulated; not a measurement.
{"formula": "La2SiO5", "space_group": "C2/c", "property": "point defect", "of": {"defect": "interstitial La"}, "method": {"name": "r²SCAN supercell at one k-point, searched from several starting structures in PBEsol, corrected for its size, and set against HSE06's band edges", "program": "VASP 6.6.1, with our DFT code for the band edges and the permittivity, and pydefect 0.10.1 for the correction"}, "notes": ["Charges from +3 to +1 were calculated, in a supercell of 96 atoms whose images lie 11.4 Å apart. There, at one mean-value k-point, away from Γ, VASP relaxed eight defect structures with PBEsol, and then, with r²SCAN, the best at each charge that the defect held. A relaxation stops, often at its first step in the second functional, once it is predicted to gain under 4 meV more in the first or 8 meV in the second, and that gain is counted. One that runs out of steps may have up to 50 meV left. The size correction (after Kumagai and Oba) uses a static permittivity of 11.6 to 15.0 by axis.", "Each charge's spin was chosen at a k-point that splits degenerate levels, and in PBEsol unless another came close there, so a higher one may be the true one. Only its likeliest places were calculated, so a lower one may have been missed. Only the nearest neighbours are listed, so longer bonds may be left out.", "The remaining notes are on the crystal's structure and ground state.", "The gap in r²SCAN is typically 20 to 30% too narrow, by our tests."], "caution": "Some of these results are doubtful; see the notes after them.", "structure": {"cell": {"a": 11.433, "b": 11.853, "c": 11.655, "beta": 98.8}, "sites": [["La", "8f", 0.0253, 0.1383, 0.4294], ["La", "8f", 0.1411, 0.3571, 0.9302], ["La", "8f", 0.1915, 0.3327, 0.2575], ["Si", "4e", 0, 0.8725, 0.25], ["Si", "8f", 0.1683, 0.4023, 0.5595], ["O", "4e", 0, 0.248, 0.25], ["O", "8f", 0.0217, 0.0514, 0.637], ["O", "8f", 0.0595, 0.3123, 0.5389], ["O", "8f", 0.1155, 0.2077, 0.7898], ["O", "8f", 0.1293, 0.4818, 0.1197], ["O", "8f", 0.1659, 0.22, 0.0767], ["O", "8f", 0.2047, 0.4439, 0.4344], ["O", "8f", 0.2159, 0.1567, 0.3661]], "relaxed_in": "r²SCAN", "starting_structure": "a calculated one from the Materials Project"}, "values": {"stable_charges": null, "transition_levels": null, "formation_energy_with_fermi_level_at_valence_band_top_eV": null, "formation_energy_with_fermi_level_in_mid_gap_eV": null}, "ground_state": {"method": "r²SCAN", "program": "our DFT code", "energy_above_hull_meV_per_atom": 76, "magnetic_order": "none"}, "notes_on_the_results": {"notes": ["The band edges are HSE06's, by our DFT code, 5.6 eV apart. Aligned by the mean electrostatic potential, HSE06's valence-band top lies 0.71 eV below r²SCAN's, and its conduction-band bottom 0.34 eV above r²SCAN's, whose gap is 4.51 eV with the supercell's settings. Unless it is said below, a deep level stays put while those edges move, so its depth changes by that edge's shift.", "The defect's levels aren't settled, since at a charge of +2 a run didn't finish or didn't settle.", "The study goes on without counting those runs of the defect, so none of the numbers below is settled. As the Fermi level rises through the gap, the defect's charge goes from +3 to +2, then +1, then 0. (+3/+2) lies 4.14 eV above the valence-band top and 1.43 eV below the conduction-band bottom. (+2/+1) lies 4.55 eV above the valence-band top and 1.02 eV below the conduction-band bottom. (+1/0) isn't settled: at a charge of 0, its electron might trap itself in so polar a crystal, and no distortion that would trap it was calculated. It isn't known whether the defect can turn negative.", "At a charge of +3, it has 5 O at 2.18 to 2.49 Å, and 2 La atoms have moved 0.7 to 0.8 Å away from it. At a charge of +2, with one unpaired electron and 56% of the atoms' spin on one La, it has 5 O at 2.36 to 2.58 Å. At a charge of +1, it has 6 O at 2.51 to 2.66 Å, and 2 La atoms have moved 0.7 to 0.8 Å away from it.", "Formation energy, not settled: −0.25 eV with the Fermi level in mid-gap (−8.60 eV at the valence-band top and 5.59 eV or less at the conduction-band bottom), under the conditions of growth that favour the defect most, with a chemical potential, counted from the element at 0 K, of −2.01 eV for La, in equilibrium with solid La₄SiO₈ (structure by analogy), solid La₂Si₂O₇ from the Materials Project and solid LaSi₂ from the Materials Project. Under the conditions that favour it least, it costs 5.69 eV more. Where the energy is below zero, the defect would form until it had moved the Fermi level. These energies put the crystal 42 meV per atom above its competing phases of other formulas, so it is taken as level with them, which narrows the chemical potentials' range or fixes them.", "At a charge of +2 the defect can capture a hole from the valence-band top, which frees 4.14 eV. Its luminescence isn't settled, since its levels aren't, so these numbers are only for information. The atoms then move, by 4.1 amu^½ Å in mass-weighted distance, and give 0.87 eV to phonons, so the emission peaks at 3.27 eV. Of that relaxation, 0.37 eV is the correction for the cell's size, mostly for the ions' polarisation beyond it. The motion and its forces are only those within the cell. By the forces that set off that motion, the phonons' mean energy is 56 meV, and so the Huang–Rhys factor is 16. That makes the band 0.52 eV wide at half its height in the cold, and 0.58 eV at 300 K. The two states' parabolas cross 3.1 eV up, which is the classical barrier to capture without light. Any error in HSE06's gap passes into these energies.", "At a charge of +2 at least one starting structure didn't settle, or rearranged the whole cell, and is left out. Where La has a partly filled d or f shell, its levels are less sure, since r²SCAN misplaces such a shell. Much of the conduction-band bottom lies on La, whose 4f levels r²SCAN misplaces, so the defect's levels are less sure than usual.", "These further numbers aren't settled. With a calculated band mass of 0.8 free-electron masses, a hydrogen-like model would bind the electron at a charge of 0 by roughly 0.062 eV.", "The remaining notes are on the crystal's structure and ground state.", "The crystal lies 76 meV per atom above another structure of this formula, one from the Materials Project in space group P2_1/c."], "on_the_method": {"known_error": "This sort of defect wasn't checked systematically, but donors' levels deeper than 0.1 eV were 0.4 eV from measured ones on average, and anion vacancies' 0.6 eV; formation energies were 0.5 eV off for Schottky and Frenkel pairs, nearly all in halides, and a like calculation of neutral oxygen vacancies was 0.8 eV off."}}, "run_times": {"this_property": ["Our DFT code, r²SCAN single point (48 atoms, 16 k-points): 11 s on 16 vCPUs (AMD EPYC).", "Our DFT code, HSE06 single point (48 atoms, 8 k-points): 3.7 min on 32 vCPUs (AMD EPYC).", "Our DFT code, r²SCAN single point with band energies (48 atoms, 30 k-points, bands at 4 k-points): 18 s on 16 vCPUs (AMD EPYC).", "Our DFT code, r²SCAN DFPT Γ-point phonons, permittivity and Born charges with their ground state (48 atoms, 16 k-points, further k-points of its own for the field's response): 2.8 min on 16 vCPUs (AMD EPYC).", "pydefect, finite-size charge corrections, 12 runs: 2 to 3 s each on 4 vCPUs (AMD EPYC), summing to 28 s.", "Its runs, timed or not, include those on the perfect crystal, and any on an element, but not those behind its hull of competing phases."]}}